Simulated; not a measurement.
{"material": "amorphous Hf₅₀Lu₃₈Al₁₂ oxynitride with 50% N", "nominal_atomic_percent": {"Al": 5.0, "Hf": 20.83, "Lu": 15.83, "N": 29.17, "O": 29.17}, "how_its_cells_were_made": "The learned potential PET-MAD-S 1.6 cooled 6 melts of about 99 atoms (starting temperature 4400 to 4500 K) at 97 to 300 K/ps, with its pressure corrected to DFT's, to 45% of their starting temperature, and then to 300 K in a few ps. VASP, in r²SCAN+rVV10 without spin, then relaxed each glass's atoms and volume at 0 K. Springs kept the hot anions from pairing. So fast a quench leaves more disorder than a real glass has, and the composition may really crystallise or unmix.", "cell": "Number 6 of 6. One cell's values scatter about the glass's.", "atoms_in_the_cell": {"Al": 4, "Hf": 22, "Lu": 16, "N": 30, "O": 29}, "structure": {"method": "A learned potential's quench, last relaxed in r²SCAN+rVV10 by our DFT code.", "cubic_cell_side_angstrom": 11.12, "positions_angstrom": {"Al": [[2.75, 5.59, 3.88], [6.11, 3.79, 8.62], [10.4, 6.05, 9.91], [4.29, 4.88, 1.29]], "Hf": [[1.84, 6.89, 10.68], [8.21, 2.7, 3.61], [4.43, 7.51, 5.34], [3.16, 10.0, 10.78], [0.55, 9.01, 1.76], [6.48, 7.88, 1.55], [8.79, 0.29, 1.73], [10.24, 5.16, 5.01], [9.01, 3.29, 7.03], [6.22, 9.92, 10.1], [0.49, 0.08, 7.66], [6.38, 1.5, 6.91], [10.12, 8.49, 7.28], [4.01, 0.13, 5.35], [0.79, 3.17, 8.24], [7.64, 8.11, 4.26], [3.7, 9.04, 2.58], [2.03, 3.82, 0.41], [6.2, 10.81, 3.26], [1.42, 5.87, 6.97], [7.38, 5.0, 1.82], [5.64, 2.05, 0.32]], "Lu": [[1.14, 8.02, 4.81], [0.55, 1.03, 0.1], [8.89, 3.51, 10.38], [2.7, 8.92, 7.74], [10.29, 6.06, 1.84], [8.94, 11.09, 5.01], [7.57, 6.6, 7.7], [3.5, 3.31, 6.08], [2.98, 1.47, 2.41], [6.37, 9.46, 6.85], [0.33, 2.09, 4.53], [3.41, 1.48, 8.93], [8.64, 0.7, 9.18], [9.38, 8.88, 10.52], [6.39, 4.91, 5.24], [5.02, 6.78, 10.14]], "N": [[4.17, 9.43, 6.18], [4.69, 0.26, 10.5], [0.78, 9.34, 6.73], [8.13, 9.9, 3.13], [4.92, 9.02, 0.72], [8.55, 9.02, 6.09], [8.02, 6.85, 2.72], [2.0, 10.69, 9.19], [1.18, 5.59, 4.76], [7.69, 2.75, 8.61], [9.54, 4.33, 3.21], [2.82, 7.14, 6.56], [4.16, 10.95, 3.23], [6.8, 11.06, 8.27], [6.96, 1.23, 2.06], [1.63, 2.54, 10.01], [4.09, 2.96, 1.17], [10.87, 3.58, 6.12], [5.71, 6.04, 1.13], [3.32, 5.47, 10.86], [10.97, 7.64, 0.23], [6.38, 7.16, 5.87], [8.41, 5.09, 6.3], [9.72, 1.24, 3.26], [2.38, 4.25, 7.6], [6.63, 3.98, 3.33], [4.34, 1.4, 6.89], [8.09, 2.09, 5.62], [5.66, 8.57, 3.48], [6.18, 0.12, 5.27]], "O": [[10.27, 4.45, 8.94], [9.07, 5.48, 0.12], [10.01, 10.09, 8.75], [3.12, 7.37, 3.72], [10.32, 1.69, 8.25], [10.9, 7.73, 3.11], [7.08, 3.52, 0.36], [7.92, 10.68, 10.86], [0.56, 5.18, 0.19], [4.19, 5.19, 4.9], [3.23, 8.1, 9.69], [10.68, 6.88, 6.23], [2.35, 8.33, 1.03], [1.18, 2.39, 1.67], [9.34, 7.29, 8.89], [10.83, 0.52, 5.75], [7.38, 8.2, 10.92], [1.73, 9.53, 3.38], [5.96, 8.39, 8.71], [6.28, 5.5, 8.95], [2.83, 4.94, 2.3], [2.59, 1.89, 4.51], [10.42, 10.32, 0.86], [2.09, 10.93, 1.09], [5.04, 2.83, 9.59], [0.82, 6.62, 8.91], [9.57, 1.64, 11.12], [1.73, 1.61, 7.29], [5.67, 3.65, 6.86]]}}, "density": {"method": "The volume that VASP's r²SCAN+rVV10 gave after the learned potential's quench.", "known_error": "It was 4% from the measured density (root mean square) in 45 oxide glasses and dense films.", "g_per_cm3": 9.32}, "thermal_conductivity": {"method": "Calculated by the harmonic theory of Allen and Feldman, in r²SCAN+rVV10 without spin, by our plane-wave PAW DFT code. That relaxed the cell's atoms again at its volume, to 0.003 eV/Å, and found its force constants by perturbation theory, at 500 eV and Γ. They were interpolated to 4×4×4 wavevectors, with the long-ranged forces of the Born charges. A mode's diffusivity sums its couplings to the others by the heat flux, and we gave that sum's delta function a Gaussian's standard deviation of 1.1 meV, which is four spacings of the lower half of the modes. The modes have Bose–Einstein statistics, and the structure is frozen at every temperature. Anharmonicity, the long free paths of sound waves, any electrons' heat and a film's interfaces are left out.", "known_error": "It usually reads low, and it failed its check on films. For about 55 bulk oxide glasses at room temperature, it gave a median 0.8 of the measured value, and 0.65 to 1.1 for eight in ten. About a quarter of those were measured as diffusivities, which we multiplied by our own heat capacities. For 19 oxide and nitride films the median was 0.8 too, but that range was 0.5 to 1.6, and it predicted the changes between one laboratory's films no better than assuming none. In–Zn and In–Ga–Zn oxides read 0.45 to 0.75, and no oxide of Hf or Zr could be checked. Other temperatures are nearly unchecked, and the cold values can be much lower still, as Si₃N₄'s was at 100 K.", "at_300_k_w_per_m_k": 0.716, "along_x_y_and_z_at_300_k_w_per_m_k": [0.725, 0.754, 0.671], "by_temperature_w_per_m_k": {"100 K": 0.374, "150 K": 0.496, "200 K": 0.592, "250 K": 0.664, "300 K": 0.716, "400 K": 0.782, "500 K": 0.819, "600 K": 0.841}}, "dielectric_response": {"method": "Perturbation theory in r²SCAN+rVV10 by our DFT code, on a shifted 2×2×2 mesh, with the ions' part from the harmonic modes at Γ. One soft mode can dominate that part in a cell.", "known_error": "These weren't themselves checked against measurements. In 356 oxide cells both constants were a median 2% above those of a method in VASP, whose static constant erred by about 25% against measured oxides. That one was 1.6 to 1.8 times too high for five of nine films with much La or Zr, and only 0.4 to 0.6 of the four highest measured constants, those of Nb₂O₅, SrTa₂O₆, LaLuO₃ and a bismuth borate.", "electronic_dielectric_constant": 5.47, "static_dielectric_constant": 22.0, "mean_born_charges_e": {"Al": 3.02, "Hf": 4.49, "Lu": 3.61, "N": -3.13, "O": -2.58}}, "notes_on_the_results": {"remarks": ["1 of the 6 melts showed Bragg peaks at first, and ended amorphous only when cooled again, faster."]}, "run_times": ["r²SCAN+rVV10 relaxation, perturbation theory with a field and Allen–Feldman sums in our DFT code (101 atoms): 979 s on 16 vCPUs (AMD EPYC)."]}